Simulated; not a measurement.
{"formula": "VRuAs", "space_group": "F-43m", "property": "self-trapping of a carrier as a small polaron", "of": {"carrier": "electron"}, "method": {"name": "r²SCAN supercell at one k-point, searched from several distortions in PBEsol, with the carrier's self-interaction avoided by taking its energy from an orbital of the distorted, neutral cell and its forces from a run with a twentieth of it", "program": "VASP 6.6.1, with our DFT code for the permittivities", "known_error": "In 34 cases in oxides and halides, of which only three were free holes, it agreed with measurement on whether a carrier traps itself."}, "notes": ["A starting distortion around a single atom was calculated for V, and for no other element."], "caution": "The crystal's structure or ground state is in some doubt; see the notes after the results.", "values": {"trapping_energy_eV": 0.0}, "structure": {"cell": {"a": 5.75}, "sites": [["V", "4a", 0, 0, 0], ["Ru", "4c", 0.25, 0.25, 0.25], ["As", "4b", 0.5, 0.5, 0.5]], "relaxed_in": "r²SCAN", "starting_structure": "a calculated one from the Open Quantum Materials Database"}, "ground_state": {"method": "r²SCAN", "program": "our DFT code", "energy_above_hull_meV_per_atom": 0, "magnetic_order": "none"}, "notes_on_the_results": {"notes": ["The supercell has 48 atoms, and its images lie 10.0 Å apart. In that cell, at one mean-value k-point, away from Γ, VASP relaxed one starting distortion with PBEsol, in which it never bound the electron, and then that one with r²SCAN. In r²SCAN, at that k-point, the undistorted cell's lowest empty orbital is 90% on V, counting only what lies within spheres about the atoms, which would miss much of it if it is s-like.", "No self-trapped electron was found. From the likeliest starting structure it spread too far to count as localised in both functionals, even when the forces that it exerts on the atoms were artificially increased. So the trapping energy is given as 0. A large polaron, wider than the cell, isn't ruled out.", "The remaining notes are on the crystal's structure and ground state.", "Learned potentials relaxed some other structures of this formula and put them higher, and DFT didn't calculate them, so one may still be lower.", "In r²SCAN, a gap as narrow as this crystal's is often half the real one, or less."]}, "run_times": {"this_property": ["Our DFT code, r²SCAN single point (3 atoms, 6×6×6 k-mesh): 5 s on 4 vCPUs (AMD EPYC).", "Our DFT code, r²SCAN DFPT Γ-point phonons, permittivity and Born charges with their ground state (3 atoms, 8×8×8 k-mesh, further k-points of its own for the field's response): 19 s on 4 vCPUs (AMD EPYC)."]}}